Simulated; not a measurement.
{"formula": "C9H9CrNO7", "space_group": "Cc", "property": "Bader charges", "method": {"name": "r²SCAN+rVV10, with Bader's analysis of the density", "program": "our DFT code", "known_error": "In our tests on over 100 crystals, our DFT code's and VASP's mean charges of an element differed by 0.01 e in the median, and by about 0.3 e at most, in perchlorates, where our DFT code's match a calculation with all the electrons."}, "notes": ["Sites are numbered by element in the order of the structure's list, and are given only where an element's atoms differ by 0.05 e or more.", "A Bader charge is not an oxidation state: in a salt it's usually smaller, and in an alloy it also counts how the atoms share the space.", "Our own script averages the atoms' charges, and gives any maximum of the density on a bond between two like atoms of a non-metal or metalloid to those atoms.", "The remaining notes are on the crystal's structure and ground state.", "In a crystal of molecules, the gap in r²SCAN+rVV10 was typically 35 to 45% narrower than by G₀W₀ in our tests."], "structure": {"cell": {"a": 12.717, "b": 15.052, "c": 6.683, "beta": 115.96}, "sites": [["N", "4a", -0.0022, 0.088, 0.0001], ["H", "4a", 0.0252, 0.3888, 0.7869], ["H", "4a", 0.022, 0.036, 0.1087], ["H", "4a", 0.053, 0.4111, 0.5556], ["H", "4a", 0.0864, 0.1909, 0.9245], ["H", "4a", 0.1498, 0.1569, 0.2055], ["H", "4a", 0.3374, 0.0717, 0.813], ["H", "4a", 0.3842, -0.0027, 0.0413], ["H", "4a", 0.4631, 0.439, 0.3453], ["H", "4a", 0.478, 0.187, 0.0608], ["Cr", "4a", 0.3636, 0.3342, 0.5403], ["C", "4a", 0.106, 0.1334, 0.0345], ["C", "4a", 0.1879, 0.0746, 0.9852], ["C", "4a", 0.2512, 0.2666, 0.5697], ["C", "4a", 0.2688, 0.4354, 0.4933], ["C", "4a", 0.2904, 0.3158, 0.2276], ["C", "4a", 0.3758, 0.0673, 0.9945], ["C", "4a", 0.4284, 0.3616, 0.8441], ["C", "4a", 0.4518, 0.228, 0.5957], ["C", "4a", 0.4895, 0.1168, 0.1067], ["O", "4a", 0.1591, 0.0055, 0.8811], ["O", "4a", 0.1817, 0.2217, 0.5869], ["O", "4a", 0.2078, 0.4948, 0.4707], ["O", "4a", 0.2409, 0.3073, 0.0387], ["O", "4a", 0.2941, 0.1094, 0.0641], ["O", "4a", 0.4602, 0.3803, 0.0287], ["O", "4a", 0.4997, 0.1609, 0.634]], "relaxed_in": "r²SCAN+rVV10", "starting_structure": "a measured one from the Crystallography Open Database"}, "values": {"mean_charges_e": {"N": -1.12, "H": 0.14, "Cr": 1.3, "C": 0.78, "O": -1.21}, "charges_of_unlike_sites_e": {"H1": 0.04, "H2": 0.45, "H3": 0.04, "H4": 0.09, "H5": 0.09, "H6": 0.05, "H7": 0.05, "H8": 0.41, "H9": 0.02, "C1": 0.35, "C2": 1.67, "C3": 0.88, "C4": 0.92, "C5": 0.95, "C6": 0.42, "C7": 0.92, "C8": 0.93, "C9": 0.0, "O1": -1.25, "O2": -1.22, "O3": -1.2, "O4": -1.19, "O5": -1.15, "O6": -1.23, "O7": -1.21}, "mean_basin_volumes_Å3": {"N": 11.5, "H": 5.9, "Cr": 8.1, "C": 9.2, "O": 18.3}}, "ground_state": {"method": "r²SCAN+rVV10", "program": "our DFT code", "energy_above_hull_meV_per_atom": 318, "magnetic_order": "none"}, "notes_on_the_results": {"notes": ["The remaining notes are on the crystal's structure and ground state.", "Its volume ends 6% smaller than in the measured structure from which it began. The calculation leaves out thermal and zero-point expansion."]}, "run_times": {"this_property": ["Our DFT code, r²SCAN+rVV10 single point with Bader charges (54 atoms, 72 k-points): 63 s on 16 vCPUs (Intel Xeon)."]}}